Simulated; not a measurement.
{"formula": "Rb2H2P2O6·2H2O", "space_group": "P2_1/c", "property": "spin–orbit splittings at the band edges", "method": {"name": "r²SCAN with spin–orbit coupling", "program": "dft", "known_error": "In our tests on 11 semiconductors with no atom heavier than tellurium, r²SCAN's split-off energies were typically 5% under the measured ones (in Carrier and Wei, arXiv:cond-mat/0403409), while its gaps are usually too narrow, and its spin splittings have had only one test against measurement (Sakano et al., arXiv:1205.3005)."}, "notes": ["The bands, and so the gap, were made self-consistent with spin–orbit coupling, with no atom moved.", "The crystal has an inversion, which with time reversal keeps every level twofold, so no band's spins are split.", "The remaining notes are on the crystal's structure and ground state.", "The gap in r²SCAN is typically 20 to 30% too narrow, by our tests."], "structure": {"cell": {"a": 14.807, "b": 9.102, "c": 6.838, "beta": 98.93}, "sites": [["Rb", "4e", 0.1331, 0.1545, 0.1161], ["Rb", "4e", 0.3192, 0.6155, 0.9111], ["H", "4e", 0.0754, 0.6856, 0.7917], ["H", "4e", 0.2056, 0.5568, 0.373], ["H", "4e", 0.3086, 0.5377, 0.4305], ["H", "4e", 0.3272, 0.1744, 0.5751], ["H", "4e", 0.3257, 0.2145, 0.9041], ["H", "4e", 0.4961, 0.1639, 0.3048], ["P", "4e", 0.0582, 0.5672, 0.0652], ["P", "4e", 0.4887, 0.0489, 0.8517], ["O", "4e", 0.0196, 0.7043, 0.1471], ["O", "4e", 0.1087, 0.6074, 0.8819], ["O", "4e", 0.1224, 0.0266, 0.7052], ["O", "4e", 0.2566, 0.5859, 0.4754], ["O", "4e", 0.2881, 0.2126, 0.4582], ["O", "4e", 0.3863, 0.0622, 0.7855], ["O", "4e", 0.4567, 0.6895, 0.6455], ["O", "4e", 0.4658, 0.0635, 0.2798]], "relaxed_in": "r²SCAN", "starting_structure": "a calculated one from the Materials Project"}, "values": {"r²SCAN_gap_without_the_coupling_eV": 5.75, "r²SCAN_gap_with_the_coupling_eV": 5.75, "valence_top_at": "Γ", "conduction_bottom_at": "Γ", "valence_spin_splitting_meV": 0, "valence_spin_splitting_coefficient_α_eV_Å": 0, "conduction_spin_splitting_meV": 0, "conduction_spin_splitting_coefficient_α_eV_Å": 0}, "ground_state": {"method": "r²SCAN", "program": "dft", "energy_above_hull_meV_per_atom": 56, "magnetic_order": "none"}, "notes_on_the_results": {"notes": ["Without the coupling, neither edge is a threefold level that lies clear of the other bands, so no split-off energy is given."]}, "run_times": {"this_property": ["r²SCAN+SOC single point with band energies (72 atoms, 12 k-points, with a search for the band edges over many further k-points): 51 s on 16 vCPUs (AMD EPYC)."]}}